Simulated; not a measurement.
{"formula": "TiTcBe4", "space_group": "F-43m", "property": "plasma frequency and Fermi velocity", "method": {"name": "r²SCAN", "program": "The DFT code and BoltzTraP2 26.3.1", "known_error": "In our tests on 28 metals, its plasma frequencies missed the measured ones by 13% in the median and were mostly too high, most of all in the magnets Fe and FeSn, at 1.7 and 2.6 times the measured."}, "notes": ["BoltzTraP2 interpolated the bands from 120 irreducible k-points. The sums over the Fermi surface are at 300 K, without spin–orbit coupling. The plasma frequency is Drude's, unscreened. All electrons are taken to have one mean free path λ, which isn't calculated. Correlations that make electrons heavier are left out.", "These are the figures of the magnetic order that is given, and can change much with that order."], "caution": "The crystal's structure or ground state is in some doubt; see the notes after the results.", "structure": {"cell": {"a": 6.254}, "sites": [["Ti", "4a", 0, 0, 0], ["Tc", "4c", 0.25, 0.25, 0.25], ["Be", "16e", 0.6236, 0.6236, 0.6236]], "relaxed_in": "r²SCAN", "starting_structure": "a calculated one from the Open Quantum Materials Database"}, "values": {"plasma_frequency_eV": 2.91, "rms_fermi_velocity_1e5_m_per_s": 2.27, "resistivity_times_mean_free_path_1e-16_ohm_m2": 15.0, "spin_polarisation_of_current_percent": -1}, "ground_state": {"method": "r²SCAN", "program": "dft", "energy_above_hull_meV_per_atom": 0, "magnetic_order": "ferromagnetic", "kind_of_order_is_decided_in_this_method": false}, "notes_on_the_results": {"notes": ["The mean plasma frequency is 2.04 eV for the majority spin and 2.07 eV for the minority spin, which add in squares. In these sums the two spins have 0.29 and 0.35 states per eV and atom, with root-mean-square velocities of 2.37 and 2.18 × 10⁵ m/s. With one relaxation time, the current's spin polarisation is 1%, in favour of the minority spin.", "The remaining notes are on the crystal's structure and ground state.", "The magnetic order is undecided, since the lowest states are too close to rank with confidence. DFT often gives a metal weak moments that the real one lacks, so this one's may not be real."]}, "run_times": {"this_property": ["r²SCAN single point with band energies, 2 runs (6 atoms, 11×11×11 k-mesh, spin-polarised): 23 s (bands at 56 k-points) and 26 s (bands at 120 k-points) on 4 vCPUs (Intel Xeon).", "r²SCAN single point with band energies (6 atoms, 11×11×11 k-mesh, bands at 320 k-points, spin-polarised): 19 s on 16 vCPUs (Intel Xeon).", "BoltzTraP2, band interpolation and Boltzmann transport, 2 runs (6 atoms): 6 s (6 bands, 56 irreducible k-points) and 9 s (5 bands, 120 irreducible k-points) on 4 vCPUs (Intel Xeon).", "Together these used 9.3 vCPU-minutes."]}}